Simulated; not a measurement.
{"formula": "Ca2IrGa6", "space_group": "C2/m", "property": "orbital make-up of the electronic states", "method": {"name": "r²SCAN, with Löwdin's projections of the states", "program": "our DFT code", "known_error": "In our tests on 61 crystals, our DFT code and VASP agreed within 0.05 eV on a centre and 1 point on a share nine times in ten, but another choice of orbitals often changes a share by 10 to 60% of itself, and typically moves a centre by 0.1 eV, or by 0.3 for an early metal's d and 0.7 for a metal's p."}, "notes": ["Our DFT code projects the states on free atoms' orbitals, made orthogonal by Löwdin's method, and our own script averages over energy, so counts and shares are approximate.", "A shell's centre is the mean energy of the middle 80% of its filled states, over all its element's atoms, and its marks are the means around their 10% and 90% points. Its count includes its share of the bonds, so a formally empty shell has one too.", "Energies are from the Fermi level, and states are counted down to −12 eV, or −17 for Ga 4s and Ga 4p. A shell may have gaps between its marks, so its centre is a mean and needn't be a level. Weight in a distant band can pull a mark far out, and the centre too.", "Densities of states are of both spins, and are converged to about 5%, except beside narrow peaks and in dips. Those at the Fermi level are averaged over about 0.1 eV, so beside a steep edge they take in its tail.", "The rest of the states lies in shells that aren't named, such as most elements' outer s, or in no orbital, as between the atoms. Most metals' empty p shells aren't projected on, so their neighbours' counts and shares take in part of that weight.", "The empty d shell of Ca is projected on for the shares, and not for the counts.", "The d shell of Ca is wide enough to take in part of the neighbours' states, so its weight at the Fermi level can be too high.", "These states are calculated without spin–orbit coupling, which would split Ir 5d."], "structure": {"cell": {"a": 10.078, "b": 5.736, "c": 6.025, "beta": 105.99}, "sites": [["Ca", "4i", 0.352, 0, 0.1439], ["Ir", "2a", 0, 0, 0], ["Ga", "4i", 0.1193, 0, 0.6823], ["Ga", "8j", 0.131, 0.2719, 0.3313]], "relaxed_in": "r²SCAN", "starting_structure": "a calculated one from the Alexandria database"}, "values": {"filled_shells": {"Ir 5d": {"electrons_per_atom": 8.1, "centre_eV": -2.76, "lower_mark_eV": -4.7, "upper_mark_eV": -1.2}, "Ga 4s": {"electrons_per_atom": 1.2, "centre_eV": -6.3, "lower_mark_eV": -10.1, "upper_mark_eV": -2.3}, "Ga 4p": {"electrons_per_atom": 2.3, "centre_eV": -3.36, "lower_mark_eV": -8.3, "upper_mark_eV": -0.6}}, "states_at_the_fermi_level_per_eV_per_atom": 0.25, "mean_states_per_eV_per_atom_in_ranges_from_the_fermi_level": {"−1.5 to 0 eV": 0.43, "−0.3 to 0 eV": 0.34, "0 to 0.3 eV": 0.18, "0 to 1.5 eV": 0.32}, "shares_at_the_fermi_level_percent": {"Ga 4p": 60, "Ca 3d": 17, "Ir 5d": 13, "Ga 4s": 7, "the rest": 4}, "states_at_the_fermi_level_per_eV_per_atom_of_its_element": {"Ca 3d": 0.19, "Ir 5d": 0.3, "Ga 4s": 0.027, "Ga 4p": 0.23}}, "ground_state": {"method": "r²SCAN", "program": "our DFT code", "energy_above_hull_meV_per_atom": 65, "magnetic_order": "none"}, "notes_on_the_results": {"notes": ["Within 1.5 eV of the Fermi level the density of states, per eV and atom and averaged over about 0.1 eV, is highest (0.51) at −1.00 eV. Within 1.5 eV of the Fermi level it is lowest (0.16) at +0.25 eV."]}, "run_times": {"this_property": ["Our DFT code, r²SCAN single point with density of states, 2 runs (9 atoms, 384 k-points, 2,352-point k-mesh for the density of states): 42 to 43 s each on 16 vCPUs (AMD EPYC).", "Of these, the runs added for the analysis of the shells (methods run: r²SCAN) used 11 vCPU-minutes.", "Of these, the runs added for the analysis of the Fermi level (methods run: r²SCAN) used 11 vCPU-minutes.", "A calculation may also rest on runs that weren't added for it."]}}